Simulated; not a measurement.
{"formula": "K2MoOCl5", "space_group": "Pnma", "property": "surface energy and band edges", "of": {"face": "(0 1 1)", "termination": "KCl, with Cl at 0.13 Å and OCl at 0.52 Å beneath it as cut"}, "method": {"name": "r²SCAN+rVV10 on a slab, with HSE06 for the band edges that are marked so", "program": "dft", "known_error": "Magnets with a gap are untested, and on ten faces of other crystals ionisation energies were on average 0.8 eV too low in r²SCAN and 0.4 eV off in HSE06, and up to 1.7 and 1.1 too low."}, "notes": ["The slab was started in the crystal's magnetic order, and no other was tried at the face.", "The moments are sizes, for each element's outermost atoms, however deep those lie. Each is within a sphere whose radius is about 0.4 of its atom's shortest bond, so a change in that bond at the face changes the value by that alone.", "The cut breaks 12.8 K–Cl (3.17 to 3.54 Å) bonds per nm², for the two new faces together.", "The slab's atoms weren't shaken in DFT, so any distortion that orders the orbitals at the face may have been missed. In our tests with a U on six faces whose ions have a choice of orbitals, shaking lowered two surface energies, by 12 and 23%.", "The slab is bare and stoichiometric. A learned potential (PET-OMat) chose its cut and starting positions, from which r²SCAN+rVV10 relaxed it, with its middle held. A reconstruction may have been missed.", "The remaining notes are on the crystal's structure and ground state.", "Without a U, the gap in r²SCAN+rVV10 of a compound with moments on an open d shell can be several times too narrow.", "r²SCAN+rVV10 can choose the wrong magnetic order, or give one to a crystal that really has none."], "values": {"surface_energy_J_per_m2": 0.17, "ionisation_energy_eV": 6.07, "electron_affinity_eV": 4.21, "ionisation_energy_hse06_eV": 6.92, "electron_affinity_hse06_eV": 3.86, "gap_at_face_eV": 1.86, "tensile_surface_stress_averaged_over_directions_N_per_m": 0.0, "outer_atoms_move_out_from_slab_middle_A": {"Cl": 0.04, "K": -0.35}, "moment_within_spheres_of_topmost_atoms_μB": {"Mo": 0.38}, "their_moment_within_spheres_in_the_crystal_μB": {"Mo": 0.38}}, "structure": {"cell": {"a": 13.176, "b": 9.79, "c": 6.764}, "sites": [["K", "8d", 0.143, 0.0017, 0.1768], ["Mo", "4c", 0.4052, 0.25, 0.1742], ["O", "4c", 0.5031, 0.25, 0.019], ["Cl", "4c", 0.249, 0.25, 0.4104], ["Cl", "4c", 0.2751, 0.25, 0.926], ["Cl", "4c", 0.5002, 0.25, 0.4786], ["Cl", "8d", 0.1071, 0.5058, 0.6948]], "relaxed_in": "r²SCAN+rVV10", "starting_structure": "a measured one from the Crystallography Open Database", "slab": {"atoms": 108, "thickness_A": 16.7, "surface_cell": {"a": 11.9, "b": 13.18, "gamma": 90.0}}}, "ground_state": {"method": "r²SCAN+rVV10", "program": "dft", "energy_above_hull_meV_per_atom": 0, "magnetic_order": "antiferromagnetic"}, "notes_on_the_results": {"notes": ["In r²SCAN+U+rVV10 (U = 2.7 eV on Mo) the crystal has a gap of 2.89 eV. Here it's relaxed and cut without the U, since our slabs can't be started from the orbitals that it fills with one. The slab's d or f electrons may still have settled in other orbitals than the crystal's, which isn't checked directly."]}, "run_times": {"this_property": ["The learned potential PET-OMat, first guess at the structure, which DFT may not use (36 atoms): 16 s on 4 vCPUs (AMD EPYC).", "The learned potential PET-OMat, screening and relaxations of candidate slabs, 4 runs: from 95 s (at most 96 atoms, 1 face) to 10 min (at most 200 atoms, 7 faces) on 16 vCPUs (AMD EPYC), summing to 20 min.", "r²SCAN+rVV10 relaxation in a fixed cell, 6 runs (spin-polarised, cell with vacuum): from 8.8 min (36 atoms, 6 k-points, 6 steps) to 40 min (72 atoms, 4 k-points, 10 steps) on 16 vCPUs, summing to 2.2 h.", "r²SCAN+rVV10 relaxation in a fixed cell, 2 runs (108 atoms, 4 k-points, spin-polarised, cell with vacuum): 9.2 min (3 steps) and 20 min (7 steps) on 32 vCPUs (AMD EPYC).", "r²SCAN+rVV10 single point, 13 runs (spin-polarised): from 73 s (36 atoms, 18 k-points) to 7.7 min (72 atoms, 9 k-points, cell with vacuum) on 16 vCPUs, summing to 48 min.", "r²SCAN+rVV10 single point, 2 runs (108 atoms, spin-polarised, cell with vacuum): 6.6 min (4 k-points) and 13 min (6 k-points) on 32 vCPUs (AMD EPYC).", "r²SCAN+rVV10 single point with band energies, 2 runs (108 atoms, bands at 12 k-points, spin-polarised, cell with vacuum): 26 min (4 k-points) and 28 min (6 k-points) on 32 vCPUs (AMD EPYC).", "r²SCAN+rVV10 single point with band energies, 3 runs (spin-polarised): from 78 s (36 atoms, 12 k-points, bands at 1 k-point) to 17 min (72 atoms, 9 k-points, bands at 14 k-points, cell with vacuum) on 16 vCPUs (AMD EPYC), summing to 34 min.", "HSE06 single point with band energies (36 atoms, 12 k-points, bands at 2 k-points, spin-polarised): 11 min on 32 vCPUs (AMD EPYC).", "HSE06 single point, 2 runs (72 atoms, 2 k-points, spin-polarised, cell with vacuum): 23 to 54 min each on 32 vCPUs.", "HSE06 single point, 2 runs (36 atoms, 4 k-points, spin-polarised, cell with vacuum): 31 to 32 min each on 16 vCPUs (Intel Xeon).", "Together these used 181 vCPU-hours.", "These runs were for 4 cuts of its faces together."]}}